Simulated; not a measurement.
{"material": "LaScO₃/KTaO₃ on La₀.₅Bi₀.₅ScO₃(001)", "family": "junctions of perovskite oxides", "design": {"substrate": "La0.5Bi0.5ScO3", "face": "001", "first": "LaScO3", "second": "KTaO3"}, "junction": "LaScO₃/KTaO₃ on La₀.₅Bi₀.₅ScO₃(001)", "structure": "perovskite", "substrate": "La₀.₅Bi₀.₅ScO₃", "face": "(001)", "method": {"program": "dft", "version": "0.2.0 for most permittivities and relaxations of superlattices", "settings": "PAW at 520 eV. Each layer is relaxed in r²SCAN as a strained bulk crystal. Its band edges are those of a dielectric-dependent hybrid, which is PBE0 with its share of exact exchange set once to the inverse of the layer's electronic permittivity in r²SCAN. r²SCAN adds the shifts from a finer k-mesh and from spin–orbit coupling. The potentials at the atoms of an r²SCAN superlattice line up the two layers, whose middles are held while the interfaces relax, and the barriers are the mean of its two interfaces'."}, "check_against_measurements": {"summary": "The barrier for holes was compared with five measured junctions (Schafranek et al., 2011; Treske et al., 2015; Baniecki et al., 2017; Kim et al., 2019; Hoffmann et al., 2026), which are too few for a verdict. Two of the five are photoemission values that their authors think 0.3 and 0.4 eV too small, and two more junctions were left out since laboratories disagree. Its mean error was 0.58 eV in a value, more than the measured values' mean size of 0.34 eV, and 0.43 eV in a change between two junctions, which beats predicting no change (0.73 eV) only through one of the five. Two barriers calculated as 1.1 eV were measured as 0.16 and 0.30 eV, and one calculated as −0.54 eV as 0.15 eV. HSE06, which hadn't been chosen beforehand, did better on the same five, with 0.37 eV in a value and 0.16 eV in a change. The barrier for electrons did worse than predicting no change, with a mean error of 1.2 eV on six junctions, whose values were derived from valence offsets and gaps, or from tunnelling fits that their authors call underestimates (Kim et al., 2017 and 2019; Cho et al., 2021). Alloys and the gaps are unchecked.", "properties": {"barrier for holes": {"bar": "missed, with too few cases, an error in a change of 0.43 eV, against a bar of 0.35 and 0.73 for predicting no change, and an error in a value of 0.58 eV, against a bar of 0.17", "least_change_taken_as_resolved": "0.75 eV"}}, "failed": {"barrier for electrons": "an error in a change of 0.83 eV, against a bar of 0.13 and 0.27 for predicting no change"}}, "warnings": "An alloy is one small ordered cell, the interfaces are undoped, and the atoms don't vibrate. Whether a layer could be grown, or would relax its strain, separate or take another structure, is untested. Each bulk layer keeps a centre of inversion, so a ferroelectric is calculated unpolarised. The superlattice's free planes can polarise. In five junctions with a titanate, barring their moves in the plane changed the r²SCAN line-up by up to 0.05 eV. Relaxed in the DFT code's r²SCAN, eleven alloys' lattice constants lay from 0.1% below to 0.8% above the interpolated ones, so an alloy's strains can be out by that much. Two B cations in equal amounts are in rock-salt order, whose gap may be far from a random alloy's. The layers share an AO plane at one interface and a BO₂ plane at the other, and the barriers are the mean of the two. Those planes leave no charge even where the cations' valences differ, so any electron gas is left out.", "definitions": "The barrier for electrons is the second layer's conduction edge less the first's, and that for holes is the first's valence edge less the second's. Of the four methods, the last is the result, and the only one that the check against measurements speaks of. The substrate only sets the lattice in the plane. Strain is positive under tension, against a lattice that in an alloy is interpolated linearly between calculated ones.", "barriers_from_the_first_layer_into_the_second_eV": {"r²SCAN": {"electrons": -1.963, "holes": 0.051}, "HSE06": {"electrons": -2.346, "holes": 0.043}, "dielectric-dependent hybrid": {"electrons": -2.335, "holes": -0.038}, "that hybrid with spin–orbit coupling": {"electrons": -2.484, "holes": -0.026}}, "calculated_alignment": "between straddling and staggered, as one barrier is under 0.1 eV", "layers": [{"material": "LaScO₃", "is_an_ordered_model_of_an_alloy": false, "strains_along_the_cell_vectors_in_the_plane_percent": [-0.31, -0.31], "principal_strains_in_the_plane_percent": [-0.31, -0.31], "strain_along_the_growth_percent": 0.14, "mean_bonds_A": {"Sc–O": 2.101}, "mean_B_O_B_angles_degrees": {"in the plane": 149.2, "across the plane": 147.9}, "electronic_permittivity_r2scan": 4.64, "share_of_exact_exchange": 0.216, "orbitals_of_the_edges_r2scan": {"valence": {"O 2p": 0.96, "La 5p": 0.011, "La 5d": 0.019, "La 4f": 0.006}, "conduction": {"O 2p": 0.022, "Sc 3d": 0.63, "La 5d": 0.1, "La 4f": 0.246}}, "gap_eV": {"r²SCAN": 4.446, "HSE06": 5.784, "dielectric-dependent hybrid": 6.18, "that hybrid with spin–orbit coupling": 6.178}, "structure_before_relaxing_A": {"symbols": ["O", "O", "O", "O", "O", "O", "O", "O", "O", "O", "O", "O", "Sc", "Sc", "Sc", "Sc", "La", "La", "La", "La"], "cell": [[5.715, 0.0, 0.0], [0.0, 5.715, 0.0], [0.0, 0.0, 8.122311]], "positions": [[1.285875, 1.571625, -0.203075], [4.143375, 1.285875, 0.203075], [1.571625, 4.429125, -0.203075], [4.429125, 4.143375, 0.203075], [0.285726, 0.0, 2.030578], [2.571774, 2.8575, 2.030578], [1.285875, 1.571625, 4.26423], [4.143375, 1.285875, 3.85808], [1.571625, 4.429125, 4.26423], [4.429125, 4.143375, 3.85808], [-0.285726, 0.0, 6.091733], [3.143226, 2.8575, 6.091733], [0.0, 0.0, 0.0], [2.8575, 2.8575, 0.0], [0.0, 0.0, 4.061155], [2.8575, 2.8575, 4.061155], [2.8575, 0.0, 2.030578], [0.0, 2.8575, 2.030578], [2.8575, 0.0, 6.091733], [0.0, 2.8575, 6.091733]]}, "structure_after_relaxing_A": {"symbols": ["O", "O", "O", "O", "O", "O", "O", "O", "O", "O", "O", "O", "Sc", "Sc", "Sc", "Sc", "La", "La", "La", "La"], "cell": [[5.715, 0.0, 0.0], [0.0, 5.715, 0.0], [0.0, 0.0, 8.11852]], "positions": [[1.176776, 1.686754, 7.694553], [4.034276, 1.170746, 0.423968], [1.680724, 4.544254, 7.694553], [4.538224, 4.028246, 0.423968], [0.557898, 0.170507, 2.02963], [2.299602, 3.028007, 2.02963], [1.176776, 1.686754, 4.483228], [4.034276, 1.170746, 3.635292], [1.680724, 4.544254, 4.483228], [4.538224, 4.028246, 3.635292], [5.157102, -0.170507, 6.08889], [3.415398, 2.686993, 6.08889], [0.0, 0.0, -0.0], [2.8575, 2.8575, -0.0], [0.0, 0.0, 4.05926], [2.8575, 2.8575, 4.05926], [2.913361, -0.226767, 2.02963], [-0.055861, 2.630733, 2.02963], [2.801639, 0.226767, 6.08889], [0.055861, 3.084267, 6.08889]]}}, {"material": "KTaO₃", "is_an_ordered_model_of_an_alloy": false, "strains_along_the_cell_vectors_in_the_plane_percent": [1.28, 1.28], "principal_strains_in_the_plane_percent": [1.28, 1.28], "strain_along_the_growth_percent": -0.44, "mean_bonds_A": {"Ta–O": 2.009}, "mean_B_O_B_angles_degrees": {"in the plane": 180.0, "across the plane": 180.0}, "electronic_permittivity_r2scan": 4.95, "share_of_exact_exchange": 0.202, "orbitals_of_the_edges_r2scan": {"valence": {"O 2p": 1.0}, "conduction": {"Ta 5d": 1.0}}, "gap_eV": {"r²SCAN": 2.534, "HSE06": 3.48, "dielectric-dependent hybrid": 3.807, "that hybrid with spin–orbit coupling": 3.669}, "structure_before_relaxing_A": {"symbols": ["O", "O", "O", "O", "O", "O", "O", "O", "O", "O", "O", "O", "Ta", "Ta", "Ta", "Ta", "K", "K", "K", "K"], "cell": [[5.715, 0.0, 0.0], [0.0, 5.715, 0.0], [0.0, 0.0, 7.919526]], "positions": [[1.285875, 1.571625, -0.197998], [4.143375, 1.285875, 0.197998], [1.571625, 4.429125, -0.197998], [4.429125, 4.143375, 0.197998], [0.285735, 0.0, 1.979881], [2.571765, 2.8575, 1.979881], [1.285875, 1.571625, 4.157761], [4.143375, 1.285875, 3.761765], [1.571625, 4.429125, 4.157761], [4.429125, 4.143375, 3.761765], [-0.285735, 0.0, 5.939644], [3.143235, 2.8575, 5.939644], [0.0, 0.0, 0.0], [2.8575, 2.8575, 0.0], [0.0, 0.0, 3.959763], [2.8575, 2.8575, 3.959763], [2.8575, 0.0, 1.979881], [0.0, 2.8575, 1.979881], [2.8575, 0.0, 5.939644], [0.0, 2.8575, 5.939644]]}, "structure_after_relaxing_A": {"symbols": ["O", "O", "O", "O", "O", "O", "O", "O", "O", "O", "O", "O", "Ta", "Ta", "Ta", "Ta", "K", "K", "K", "K"], "cell": [[5.715, 0.0, 0.0], [0.0, 5.715, 0.0], [0.0, 0.0, 7.944895]], "positions": [[1.42874, 1.428747, 7.94469], [4.28624, 1.428753, 0.000205], [1.42876, 4.286247, 7.94469], [4.28626, 4.286253, 0.000205], [0.000311, 1.2e-05, 1.986224], [2.857189, 2.857512, 1.986224], [1.42874, 1.428747, 3.972652], [4.28624, 1.428753, 3.972243], [1.42876, 4.286247, 3.972652], [4.28626, 4.286253, 3.972243], [5.714689, -1.2e-05, 5.958671], [2.857811, 2.857488, 5.958671], [-0.0, -0.0, 0.0], [2.8575, 2.8575, 0.0], [-0.0, 0.0, 3.972447], [2.8575, 2.8575, 3.972447], [2.857528, -8.6e-05, 1.986224], [-2.8e-05, 2.857414, 1.986224], [2.857472, 8.6e-05, 5.958671], [2.8e-05, 2.857586, 5.958671]]}}], "superlattice": {"thicknesses_A": {"KTaO₃": 21.8, "LaScO₃": 26.4}, "atoms_held": [1, 3, 6, 8, 11, 14, 17, 20, 23, 26, 29, 31, 34, 36, 39, 42, 45, 48, 51, 53, 56, 59, 63, 66, 70, 73, 76, 79, 82, 85, 89, 92, 95, 98, 102, 105, 108, 111, 115, 118], "structure_before_relaxing_A": {"symbols": ["O", "O", "O", "O", "O", "O", "O", "O", "O", "O", "O", "O", "O", "O", "O", "O", "O", "O", "O", "O", "O", "O", "O", "O", "O", "O", "O", "O", "O", "O", "O", "O", "O", "Ta", "Ta", "Ta", "Ta", "Ta", "Ta", "Ta", "Ta", "Ta", "Ta", "Ta", "K", "K", "K", "K", "K", "K", "K", "K", "K", "K", "K", "O", "O", "O", "O", "O", "O", "O", "O", "O", "O", "O", "O", "O", "O", "O", "O", "O", "O", "O", "O", "O", "O", "O", "O", "O", "O", "O", "O", "O", "O", "O", "O", "O", "O", "O", "O", "O", "O", "O", "Sc", "Sc", "Sc", "Sc", "Sc", "Sc", "Sc", "Sc", "Sc", "Sc", "Sc", "Sc", "Sc", "La", "La", "La", "La", "La", "La", "La", "La", "La", "La", "La", "La", "La"], "cell": [[5.715, 0.0, 0.0], [0.0, 5.715, 0.0], [0.0, 0.0, 48.233651]], "positions": [[1.42874, 1.428747, 48.233446], [1.42874, 1.428747, 7.94469], [1.42874, 1.428747, 15.889585], [4.28624, 1.428753, 7.9451], [4.28624, 1.428753, 15.889995], [1.42876, 4.286247, 48.233446], [1.42876, 4.286247, 7.94469], [1.42876, 4.286247, 15.889585], [4.28626, 4.286253, 7.9451], [4.28626, 4.286253, 15.889995], [0.000311, 1.2e-05, 1.986224], [0.000311, 1.2e-05, 9.931119], [0.000311, 1.2e-05, 17.876014], [2.857189, 2.857512, 1.986224], [2.857189, 2.857512, 9.931119], [2.857189, 2.857512, 17.876014], [1.42874, 1.428747, 3.972652], [1.42874, 1.428747, 11.917547], [1.42874, 1.428747, 19.862442], [4.28624, 1.428753, 3.972243], [4.28624, 1.428753, 11.917138], [4.28624, 1.428753, 19.862033], [1.42876, 4.286247, 3.972652], [1.42876, 4.286247, 11.917547], [1.42876, 4.286247, 19.862442], [4.28626, 4.286253, 3.972243], [4.28626, 4.286253, 11.917138], [4.28626, 4.286253, 19.862033], [5.714689, 5.714988, 5.958671], [5.714689, 5.714988, 13.903566], [2.857811, 2.857488, 5.958671], [2.857811, 2.857488, 13.903566], [2.857811, 2.857488, 21.848461], [-0.0, -0.0, 0.0], [-0.0, -0.0, 7.944895], [-0.0, -0.0, 15.88979], [2.8575, 2.8575, 7.944895], [2.8575, 2.8575, 15.88979], [-0.0, -0.0, 3.972447], [-0.0, -0.0, 11.917342], [-0.0, -0.0, 19.862237], [2.8575, 2.8575, 3.972447], [2.8575, 2.8575, 11.917342], [2.8575, 2.8575, 19.862237], [2.857528, 5.714914, 1.986224], [2.857528, 5.714914, 9.931119], [2.857528, 5.714914, 17.876014], [5.714972, 2.857414, 1.986224], [5.714972, 2.857414, 9.931119], [5.714972, 2.857414, 17.876014], [2.857472, 8.6e-05, 5.958671], [2.857472, 8.6e-05, 13.903566], [2.8e-05, 2.857586, 5.958671], [2.8e-05, 2.857586, 13.903566], [2.8e-05, 2.857586, 21.848461], [1.176776, 1.686754, 23.454124], [1.176776, 1.686754, 31.572644], [1.176776, 1.686754, 39.691164], [4.034276, 1.170746, 24.302059], [4.034276, 1.170746, 32.420579], [4.034276, 1.170746, 40.539099], [4.034276, 1.170746, 0.423968], [1.680724, 4.544254, 23.454124], [1.680724, 4.544254, 31.572644], [1.680724, 4.544254, 39.691164], [4.538224, 4.028246, 24.302059], [4.538224, 4.028246, 32.420579], [4.538224, 4.028246, 40.539099], [4.538224, 4.028246, 0.423968], [0.557898, 0.170507, 25.907721], [0.557898, 0.170507, 34.026241], [0.557898, 0.170507, 42.144761], [2.299602, 3.028007, 25.907721], [2.299602, 3.028007, 34.026241], [2.299602, 3.028007, 42.144761], [1.176776, 1.686754, 28.361319], [1.176776, 1.686754, 36.479839], [1.176776, 1.686754, 44.598359], [4.034276, 1.170746, 27.513383], [4.034276, 1.170746, 35.631903], [4.034276, 1.170746, 43.750423], [1.680724, 4.544254, 28.361319], [1.680724, 4.544254, 36.479839], [1.680724, 4.544254, 44.598359], [4.538224, 4.028246, 27.513383], [4.538224, 4.028246, 35.631903], [4.538224, 4.028246, 43.750423], [5.157102, 5.544493, 21.848461], [5.157102, 5.544493, 29.966981], [5.157102, 5.544493, 38.085501], [5.157102, 5.544493, 46.204021], [3.415398, 2.686993, 29.966981], [3.415398, 2.686993, 38.085501], [3.415398, 2.686993, 46.204021], [-0.0, -0.0, 23.878091], [-0.0, -0.0, 31.996611], [-0.0, -0.0, 40.115131], [2.8575, 2.8575, 23.878091], [2.8575, 2.8575, 31.996611], [2.8575, 2.8575, 40.115131], [2.8575, 2.8575, -0.0], [-0.0, -0.0, 27.937351], [-0.0, -0.0, 36.055871], [-0.0, -0.0, 44.174391], [2.8575, 2.8575, 27.937351], [2.8575, 2.8575, 36.055871], [2.8575, 2.8575, 44.174391], [2.913361, 5.488233, 25.907721], [2.913361, 5.488233, 34.026241], [2.913361, 5.488233, 42.144761], [5.659139, 2.630733, 25.907721], [5.659139, 2.630733, 34.026241], [5.659139, 2.630733, 42.144761], [2.801639, 0.226767, 21.848461], [2.801639, 0.226767, 29.966981], [2.801639, 0.226767, 38.085501], [2.801639, 0.226767, 46.204021], [0.055861, 3.084267, 29.966981], [0.055861, 3.084267, 38.085501], [0.055861, 3.084267, 46.204021]]}, "structure_after_relaxing_A": {"symbols": ["O", "O", "O", "O", "O", "O", "O", "O", "O", "O", "O", "O", "O", "O", "O", "O", "O", "O", "O", "O", "O", "O", "O", "O", "O", "O", "O", "O", "O", "O", "O", "O", "O", "Ta", "Ta", "Ta", "Ta", "Ta", "Ta", "Ta", "Ta", "Ta", "Ta", "Ta", "K", "K", "K", "K", "K", "K", "K", "K", "K", "K", "K", "O", "O", "O", "O", "O", "O", "O", "O", "O", "O", "O", "O", "O", "O", "O", "O", "O", "O", "O", "O", "O", "O", "O", "O", "O", "O", "O", "O", "O", "O", "O", "O", "O", "O", "O", "O", "O", "O", "O", "Sc", "Sc", "Sc", "Sc", "Sc", "Sc", "Sc", "Sc", "Sc", "Sc", "Sc", "Sc", "Sc", "La", "La", "La", "La", "La", "La", "La", "La", "La", "La", "La", "La", "La"], "cell": [[5.715, 0.0, 0.0], [0.0, 5.715, 0.0], [0.0, 0.0, 48.233651]], "positions": [[1.301173, 1.462457, 47.800554], [1.42874, 1.428747, 7.94469], [1.400649, 1.423247, 15.871432], [4.28624, 1.428753, 7.9451], [4.262664, 1.440082, 15.907102], [1.453345, 4.42406, 47.792516], [1.42876, 4.286247, 7.94469], [1.404422, 4.294365, 15.871029], [4.28626, 4.286253, 7.9451], [4.25731, 4.279713, 15.909109], [0.135119, 0.012543, 1.94384], [0.000311, 1.2e-05, 9.931119], [0.042785, -0.012161, 17.874293], [2.753371, 2.88688, 2.045569], [2.857189, 2.857512, 9.931119], [2.767608, 2.843574, 17.86982], [1.431691, 1.435464, 4.011892], [1.42874, 1.428747, 11.917547], [1.446334, 1.381759, 20.009339], [4.288731, 1.440593, 3.938083], [4.28624, 1.428753, 11.917138], [4.271107, 1.409149, 19.759817], [1.417756, 4.312225, 4.015249], [1.42876, 4.286247, 11.917547], [1.477569, 4.329146, 20.004606], [4.311632, 4.316844, 3.940256], [4.28626, 4.286253, 11.917138], [4.272211, 4.291116, 19.770564], [5.699897, 5.72569, 5.958729], [5.714689, 5.714988, 13.903566], [2.872885, 2.873247, 5.975547], [2.857811, 2.857488, 13.903566], [3.073632, 2.750021, 21.760635], [-0.053112, 0.02238, 0.013605], [0.0, 0.0, 7.944895], [0.093029, 0.0085, 15.885481], [2.8575, 2.8575, 7.944895], [2.940877, 2.866319, 15.885728], [0.01636, -0.090815, 4.001001], [0.0, 0.0, 11.917342], [-0.028402, 0.106114, 19.872783], [2.851533, 2.756918, 3.945851], [2.8575, 2.8575, 11.917342], [2.881653, 2.983388, 19.864135], [2.872339, 5.678217, 2.003101], [2.857528, 5.714914, 9.931119], [2.868808, 5.750905, 17.843048], [5.696443, 2.830951, 2.003368], [5.714972, 2.857414, 9.931119], [5.740199, 2.887848, 17.857178], [2.865305, -0.024341, 5.968963], [2.857472, 8.6e-05, 13.903566], [-0.002983, 2.83429, 5.968566], [2.8e-05, 2.857586, 13.903566], [0.025087, 2.949859, 21.927488], [1.358184, 1.544334, 23.624843], [1.176776, 1.686754, 31.572644], [1.176389, 1.686556, 39.693064], [4.102099, 1.173133, 24.163171], [4.034276, 1.170746, 32.420579], [4.035062, 1.174782, 40.543535], [4.2522, 1.31813, 0.007737], [1.819102, 4.604846, 23.572005], [1.680724, 4.544254, 31.572644], [1.678237, 4.54487, 39.690977], [4.537641, 4.062854, 24.3464], [4.538224, 4.028246, 32.420579], [4.53418, 4.032592, 40.54657], [4.419722, 4.241693, -0.005928], [0.546156, 0.138083, 25.933443], [0.557898, 0.170507, 34.026241], [0.547266, 0.169861, 42.133586], [2.325516, 3.032338, 25.925463], [2.299602, 3.028007, 34.026241], [2.302605, 3.030389, 42.131351], [1.193441, 1.684406, 28.362534], [1.176776, 1.686754, 36.479839], [1.119342, 1.7313, 44.540982], [4.053117, 1.179771, 27.495339], [4.034276, 1.170746, 35.631903], [3.997159, 1.130656, 43.790809], [1.691832, 4.542463, 28.374286], [1.680724, 4.544254, 36.479839], [1.732599, 4.597589, 44.538961], [4.561872, 4.017571, 27.529351], [4.538224, 4.028246, 35.631903], [4.575476, 3.988057, 43.811095], [5.395039, 5.68543, 21.777962], [5.158075, 5.547698, 29.972788], [5.157102, 5.544493, 38.085501], [5.28028, 5.632016, 46.183843], [3.42407, 2.683254, 29.973464], [3.415398, 2.686993, 38.085501], [3.301822, 2.71886, 46.160683], [0.080786, -0.04202, 23.915588], [0.0, 0.0, 31.996611], [-0.004737, 0.000725, 40.105558], [2.855734, 2.865482, 23.922931], [2.8575, 2.8575, 31.996611], [2.858355, 2.85844, 40.107073], [2.861565, 2.895457, -0.004921], [0.007706, -0.002486, 27.943843], [0.0, 0.0, 36.055871], [0.021571, -0.010972, 44.147532], [2.876935, 2.865661, 27.945437], [2.8575, 2.8575, 36.055871], [2.82728, 2.850058, 44.157284], [2.931138, 5.511683, 25.878325], [2.913361, 5.488233, 34.026241], [2.905631, 5.484057, 42.141141], [5.684479, 2.631379, 25.900463], [5.659139, 2.630733, 34.026241], [5.659642, 2.625303, 42.144885], [2.848809, 0.238529, 22.034396], [2.803463, 0.228536, 29.967354], [2.801639, 0.226767, 38.085501], [2.839441, 0.178232, 46.192239], [0.063761, 3.084937, 29.958696], [0.055861, 3.084267, 38.085501], [-0.032573, 3.001688, 46.201089]]}}, "run_times": ["r²SCAN relaxation of a strained layer in the DFT code, 4 runs (20 atoms): 28 to 71 s each on 16 vCPUs (AMD EPYC, Intel Xeon).", "r²SCAN bands and permittivity of a strained layer in the DFT code, 2 runs (20 atoms): 79 to 92 s each on 16 vCPUs (AMD EPYC).", "r²SCAN, HSE06, dielectric-dependent hybrid and spin–orbit levels of a strained layer in the DFT code, 2 runs (20 atoms): 98 to 165 s each on 16 vCPUs (AMD EPYC).", "r²SCAN relaxation of the superlattice (120 atoms): 311 s on 16 vCPUs (AMD EPYC)."]}